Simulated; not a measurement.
{"formula": "Sc2As", "space_group": "P-62m", "property": "electric field gradients and quadrupole couplings", "method": {"name": "r²SCAN", "program": "dft", "known_error": "In our tests on 74 crystals, none a known magnet or with a U, 83 quadrupole couplings lay typically 10% from the measured ones, but small ones can be far off, and in four salts with nearly degenerate d orbitals Fe's Mössbauer splittings were mostly 1.6 to 3 times too large."}, "notes": ["The gradients are for atoms at rest. Vzz is the tensor's principal value of largest size. A coupling is the size of eQVzz/h, for the isotope's tabulated quadrupole moment Q (Stone, IAEA, INDC(NDS)-0833, 2021). A site's number counts its element's sites in the structure's order.", "The gradients are those of the magnetic state, whose order, uneven filling of the orbitals or slight distortion can give a site a gradient or an asymmetry that the structure's symmetry forbids. Where it makes a site's atoms differ, the largest is given. An NQR line leaves out the hyperfine field of that order, which would split it."], "caution": "Some of these results are doubtful; see the notes after them.", "structure": {"cell": {"a": 7.305, "c": 3.879}, "sites": [["Sc", "3f", 0.4056, 0, 0], ["Sc", "3g", 0.743, 0, 0.5], ["As", "1a", 0, 0, 0], ["As", "2d", "1/3", "2/3", 0.5]], "relaxed_in": "r²SCAN", "starting_structure": "a calculated one from the Alexandria database"}, "values": {"sites": {"Sc1": {"Vzz_1e21_V_per_m2": -1.9, "asymmetry": 0.52, "isotope": "45Sc", "quadrupole_coupling_size_MHz": 10.1, "highest_NQR_line_MHz": 2.11}, "Sc2": {"Vzz_1e21_V_per_m2": 1.44, "asymmetry": 0.26, "isotope": "45Sc", "quadrupole_coupling_size_MHz": 7.68, "highest_NQR_line_MHz": 1.64}, "As1": {"Vzz_1e21_V_per_m2": -7.44, "asymmetry": 0.0, "Vzz_axis": "along c", "isotope": "75As", "quadrupole_coupling_size_MHz": 55.9, "highest_NQR_line_MHz": 28.0}, "As2": {"Vzz_1e21_V_per_m2": 0.2, "asymmetry": 0.0, "Vzz_axis": "along c", "isotope": "75As", "quadrupole_coupling_size_MHz": 1.51, "highest_NQR_line_MHz": 0.757}}}, "ground_state": {"method": "r²SCAN", "program": "dft", "energy_above_hull_meV_per_atom": 25, "magnetic_order": "ferromagnetic"}, "notes_on_the_results": {"notes": ["By Löwdin's projections, As1's p orbital along the axis of Vzz holds 1.38 electrons, and the two across it 1.35 each on average; As2's p orbital along the axis of Vzz holds 1.38 electrons, and the two across it 1.38 each on average. These counts move charge from anions to cations, so they compare only between sites with like neighbours, and to about 0.03 electron. In our tests an imbalance of under 0.2 electron followed the gradient poorly.", "At Sc1 and Sc2, a coarser mesh of k-points may change the gradient by up to a quarter, or by 0.04 × 10²¹ V/m² where it is small.", "The remaining notes are on the crystal's structure and ground state.", "Another structure of this formula, one built by analogy with a form of Sc₂Sb, in space group P4/nmm, lies 23 meV per atom below the crystal.", "DFT often gives a metal weak moments that the real one lacks, so this one's may not be real."]}, "run_times": {"this_property": ["r²SCAN single point with electric field gradients, 2 runs (9 atoms, spin-polarised): 1.8 min (1,296 k-points) and 2.3 min (2,541 k-points) on 16 vCPUs (Intel Xeon).", "r²SCAN single point (9 atoms, 624 k-points, spin-polarised): 3.4 min on 4 vCPUs (Intel Xeon).", "Together these used 79 vCPU-minutes."]}}